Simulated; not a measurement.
{"formula": "C28H26N4NiS4", "space_group": "P-1", "property": "refractive index and optical absorption", "method": {"name": "r²SCAN+rVV10 by independent particles, moved to HSE06's gap, without excitons, local fields, phonons or spin–orbit coupling", "program": "dft", "known_error": "In our tests on three crystals of molecules or rare-gas atoms the refractive index was 6 to 9% too high, partly because their relaxed cells are denser than the measured ones."}, "notes": ["The onsets rest on HSE06's gap, which is too narrow in such crystals, and leave out excitons, which lower a real edge and so take back much of that error, or reverse it. In our two tests, that gap lay 0.3 and 0.4 eV above the measured edge of absorption.", "Coordinates of k are in the reciprocal axes of the conventional cell."], "caution": "The crystal's structure or ground state is in some doubt; see the notes after the results.", "structure": {"cell": {"a": 6.297, "b": 9.748, "c": 11.407, "alpha": 74.2, "beta": 81.11, "gamma": 72.31}, "sites": [["N", "2i", 0.4118, 0.1509, 0.1343], ["N", "2i", 0.4464, 0.2302, 0.5246], ["H", "2i", 0.0559, 0.1534, 0.3341], ["H", "2i", 0.0998, 0.7369, 0.4849], ["H", "2i", 0.1658, 0.3097, 0.6314], ["H", "2i", 0.141, 0.6426, 0.2587], ["H", "2i", 0.1531, 0.4741, 0.129], ["H", "2i", 0.1378, 0.6939, 0.853], ["H", "2i", 0.15, 0.527, 0.7204], ["H", "2i", 0.3164, 0.785, 0.9704], ["H", "2i", 0.2941, 0.8547, 0.5924], ["H", "2i", 0.3188, 0.9387, 0.7589], ["H", "2i", 0.4174, 0.3228, 0.9794], ["H", "2i", 0.4831, 0.9587, 0.2727], ["H", "2i", 0.4867, 0.6401, 0.3378], ["Ni", "1a", 0, 0, 0], ["C", "2i", 0.0781, 0.2362, 0.4878], ["C", "2i", 0.1645, 0.1753, 0.3878], ["C", "2i", 0.2259, 0.2619, 0.5527], ["C", "2i", 0.2712, 0.1043, 0.09], ["C", "2i", 0.2989, 0.567, 0.2364], ["C", "2i", 0.3056, 0.473, 0.1632], ["C", "2i", 0.2959, 0.6206, 0.8271], ["C", "2i", 0.3032, 0.5264, 0.7531], ["C", "2i", 0.3938, 0.142, 0.3565], ["C", "2i", 0.502, 0.0707, 0.2526], ["C", "2i", 0.4939, 0.5669, 0.2799], ["C", "2i", 0.5259, 0.1715, 0.4287], ["C", "2i", 0.4886, 0.7316, 0.9399], ["C", "2i", 0.5082, 0.3768, 0.1324], ["S", "2i", 0.1546, 0.9639, 0.1687], ["S", "2i", 0.1769, 0.1724, 0.9463]], "relaxed_in": "r²SCAN+rVV10", "starting_structure": "a measured one from the Crystallography Open Database"}, "values": {"refractive_index_at_long_wavelengths": 1.84, "electronic_permittivity": 3.39, "refractive_index_at_589_nm": 1.89, "refractive_index_at_589_nm_by_polarisation": {"at 43° from b": 1.73, "at 51° from a": 1.85, "at 39° from a": 2.09}, "birefringence_at_long_wavelengths": 0.317, "birefringence_at_589_nm": 0.36, "abbe_number": 22, "onset_of_direct_absorption_at_1_per_μm_eV": 3.66, "onset_above_band_gap_eV": 0.18, "onset_of_direct_absorption_at_10_per_μm_eV": 4.05, "direct_absorption_at_589_nm_per_μm": 0, "efficiency_of_an_ideal_solar_cell_0.5_μm_thick_by_direct_absorption_percent": 0.9}, "ground_state": {"method": "r²SCAN+rVV10", "program": "dft", "energy_above_hull_meV_per_atom": 195, "magnetic_order": "none"}, "notes_on_the_results": {"notes": ["Every transition is moved up by 1.56 eV, which makes the least direct gap 3.48 eV, as in HSE06. That is also its band gap, to within 0.02 eV.", "The transition across r²SCAN+rVV10's least direct gap, at the zone-boundary point k = (0, 0.5, 0.5), is forbidden or nearly so: its Kane energy 2|p|²/m is under 0.01 eV. The first transition at that point whose mean Kane energy is 1 eV or more lies 1.42 eV higher.", "Some polarisation reaches 1 per μm at 3.48 eV, and at 4.00 eV all of them do, a spread of 0.52 eV. The first polarisation lies at 11° from a and the last at 37° from b, 80° apart. In between, the strongest absorption falls back to 0.42 per μm, at 3.60 eV.", "Up to 10 eV, the mean ε₂, smoothed by 0.1 eV, has peaks of 1.2 at 4.1 eV, 2.5 at 5.0 eV and 5.5 at 6.7 eV.", "The remaining notes are on the crystal's structure and ground state.", "Its volume ends 7% smaller than in the measured structure from which it began. The calculation leaves out thermal and zero-point expansion.", "In our tests on crystals of molecules, so narrow a gap in r²SCAN+rVV10 was typically 40 to 50% narrower than HSE06's."]}, "run_times": {"this_property": ["HSE06 single point with band energies (63 atoms, 18 k-points, bands at 6 k-points): 45 s on 32 vCPUs (Intel Xeon).", "r²SCAN+rVV10 single point with independent-particle optics (63 atoms, 30 k-points, 259 bands, k·p interpolation between the k-points): 51 s on 16 vCPUs (Intel Xeon).", "r²SCAN+rVV10 single point with independent-particle optics (63 atoms, 30 k-points, 1 k-point for the optics, 87 empty bands): 47 s on 16 vCPUs (Intel Xeon).", "Together these used 50 vCPU-minutes."]}}